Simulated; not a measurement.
{"conductor": "Cu (fcc)", "grain_boundary": "asymmetric 35.4° boundary (1 -4 1)/(-11 -4 5) (Σ27)", "guest": "O", "series": ["One O atom in each repeat of the asymmetric 35.4° boundary (1 -4 1)/(-11 -4 5) (Σ27) of Cu (fcc)"], "method_of_the_energies": "Plane-wave PAW DFT in our DFT code, at 0 K, without vibrations or spin–orbit coupling. The periodic cell has 230 atoms, and two boundaries about 16 Å apart, which an inversion makes alike. r²SCAN relaxed its atoms (to 0.015 eV/Å, on a coarser mesh, and without the program's test for saddles) and its third vector. The energies are single points on a mesh of 24 k-points in the whole zone, in a single layer along the normal, with a Gaussian smearing of 0.15 eV extrapolated to none, and with the search for lower electronic states on. Those in PBEsol and RPBE are on r²SCAN's structures, scaled evenly to each method's own bulk volume. The plane waves fade out smoothly around 540 eV in r²SCAN, 510 eV in PBEsol and 510 eV in RPBE. The segregation energy is the cost of moving the guest to the boundary from the perfect crystal, so a negative one favours the boundary. In the perfect crystal the guest has the lowest of 3 forms that r²SCAN relaxed, in holes that a learned potential proposed or in an atom's place. That cell is fixed, and has 144 sites and 78 k-points. Any of the host's atoms that are gained or lost count at the bulk's energy. The clean boundary has the same cutoffs and k-points.", "method_of_the_resistance": "Landauer transmission at zero bias between two semi-infinite perfect crystals, from plane-wave PAW DFT in our DFT code, in r²SCAN, PBEsol and LAK (the meta-GGA of Lebeda, Aschebrock and Kümmel), all on one structure. The junction's potential comes from a slab of 332 atoms, with about 15 Å or more of each crystal, k-points that span 38 Å or more, a Gaussian smearing of 0.1 eV and no search for lower electronic states. Each crystal's potential comes from a bulk run of its own. The plane waves fade out smoothly around 540 eV in r²SCAN, 510 eV in PBEsol and 570 eV in LAK. The conductance per area, G, is averaged over the electrons' energies at 300 K, with the atoms at rest, and is summed over 72 inequivalent k-points in r²SCAN, on a fixed mesh of 14×10. With G₁ and G₂ the perfect crystals' ballistic conductances, the specific resistance is 1/G − (1/G₁ + 1/G₂)/2, a formula that takes the arriving electrons' directions to be randomised. 1 fΩ m² is 10⁻¹⁵ Ω m². The junction is one boundary of the periodic cell, cut midway to the next on each side, and not relaxed again. The program's second, refined self-consistent run was left out.", "structure_found_by": "The clean boundary is the lowest that r²SCAN relaxed after a search on learned potentials. The learned potential PET-MAD relaxed one O atom in each of 158 of the boundary's holes, which gave 91 unlike sites that lie within 4 Å of its plane and beside a disturbed atom. This series takes that potential's three lowest, and others spread evenly over its ranks. This one was number 3 from the lowest, and r²SCAN relaxed it, with no annealing. The guests repeat with the cell.", "tests": "For three lone O and C atoms at such boundaries in Ru and Cu, finer meshes at the boundary changed the segregation energy by at most 0.025 eV (2.5%). A finer sum over k-points, with 15 Å of each crystal in place of 11, changed the added resistance by at most 3% of itself. Thicker grains weren't tested with a guest. Without one, grains about 1.7 times as thick changed the resistance by 7% in MoSi2, by 4% in Cu and by under 2% in seven other conductors. On 15 ordered grain boundaries in 11 conductors, 25 Å of each crystal in the slab changed the resistance by at most 0.5%. As a second code, SIESTA with TBtrans repeated 21 of our smaller general boundaries and faults in PBEsol, on the same structures and by the same formula. Of those, 9 had guests, and all were drawn at random. Our DFT code's whole resistance differed from SIESTA's by a median 0.9%, and by at most 19%.", "lab_check": "We found no usable measurement of what a known amount of an impurity adds to a boundary's resistance. On elemental metals' clean boundaries this method missed its lab check, as in earlier studies, since real polycrystals resisted up to several times as much. These energies haven't been compared with measurements.", "geometry": {"chosen": "At random, from the boundaries with unlike planes on the two sides that fit a small periodic cell, are turned by over 15° and lie over 10° from a symmetric one, leaving out those near Σ3 to Σ11. It stands for a general boundary, but isn't a draw from a real film's.", "lower grain": {"plane": "(1 -4 1)", "along_x": "[1 0 -1]"}, "upper grain": {"plane": "(-11 -4 5)", "along_x": "[1 -4 -1]"}, "disorientation_deg": 35.4, "that_smallest_equivalent_rotation's_axis_from_the_boundary's_normal_deg": 18, "sigma": 27, "largest_strain_of_either_grain_in_the_plane_percent": 0.0, "r²SCAN_lattice_constants_A": [3.576, 3.576, 3.576]}, "guests_per_nm2": 1.23, "segregation_energy_eV": {"r²SCAN": -1.44, "PBEsol": -1.4, "RPBE": -1.25}, "resistance": {"r²SCAN": {"specific_resistance_fOhm_m2": 0.321, "conductance_per_fOhm_m2": 0.8297, "perfect_crystal's_ballistic_conductance_per_fOhm_m2": 1.13, "percent_of_channels_reflected": 26.6, "percent_that_must_reflect_for_want_of_a_channel_at_the_same_wavevector_of_this_cell": 3.0, "change_in_the_resistance_on_every_other_k_point_percent": 0.5}, "PBEsol": {"specific_resistance_fOhm_m2": 0.318, "conductance_per_fOhm_m2": 0.8331, "perfect_crystal's_ballistic_conductance_per_fOhm_m2": 1.13, "percent_of_channels_reflected": 26.5, "percent_that_must_reflect_for_want_of_a_channel_at_the_same_wavevector_of_this_cell": 3.0, "change_in_the_resistance_on_every_other_k_point_percent": 0.3}, "LAK": {"specific_resistance_fOhm_m2": 0.326, "conductance_per_fOhm_m2": 0.8248, "perfect_crystal's_ballistic_conductance_per_fOhm_m2": 1.13, "percent_of_channels_reflected": 26.9, "percent_that_must_reflect_for_want_of_a_channel_at_the_same_wavevector_of_this_cell": 3.0, "change_in_the_resistance_on_every_other_k_point_percent": 0.5}}, "its_range_across_methods_as_percent_of_their_mean": 2.6, "resistivity_that_one_such_boundary_across_a_line_every_10_nm_would_add_uOhm_cm": {"r²SCAN": 3.21, "PBEsol": 3.18, "LAK": 3.26}, "the_clean_boundary": {"r²SCAN_energy_J_m2": 1.03, "specific_resistance_fOhm_m2": {"r²SCAN": 0.167, "PBEsol": 0.168, "LAK": 0.171}}, "added_resistance": {"fOhm_m2": {"r²SCAN": 0.154, "PBEsol": 0.15, "LAK": 0.155}, "as_percent_of_the_clean": {"r²SCAN": 92.1, "PBEsol": 89.7, "LAK": 90.6}, "agreement": "Every method has the resistance rise.", "fOhm_m2_on_every_other_k_point": {"r²SCAN": 0.156, "PBEsol": 0.153, "LAK": 0.158}}, "the_boundary": {"about": "In r²SCAN, against the perfect crystal with as many atoms. An atom is disturbed if its dozen or so nearest neighbours lie, as a root mean square, over 0.25 Å from their places on either side. Those counts, the distances and the holes are of the host's atoms alone. A guest's neighbours reach to 1.25 times its shortest bond to another element, allowing for the atoms' sizes.", "guests": [{"height_over_the_boundary's_plane_A": 0.5, "neighbours_A": [["Cu", 1.96], ["Cu", 1.98], ["Cu", 2.0], ["Cu", 2.04], ["Cu", 2.09]], "Voronoi_volume_A3": 9.8, "Bader_charge_e": -1.13}], "the_guest_in_the_bulk": {"sort": "an added atom", "neighbours_A": [["Cu", 1.96], ["Cu", 1.96], ["Cu", 1.97], ["Cu", 1.97], ["Cu", 1.97], ["Cu", 1.97]], "Voronoi_volume_A3": 7.6, "Bader_charge_e": -1.17}, "farthest_that_a_host_atom_moved_A": 0.72, "with_the_guests": {"repeat's_area_A2": 81.4, "excess_volume_A3_per_A2": 0.41, "disturbed_atoms_per_nm2": 40.6, "thickness_of_their_layer_A": 5.0, "change_in_pairs_within_3.05_A_per_nm2": {"Cu–Cu": -27.0}, "shortest_distances_A": {"Cu–Cu": {"here": 2.3, "in_the_bulk": 2.53}}, "roomiest_hole's_distance_to_its_atoms_A": {"here": 2.01, "in_the_bulk": 1.79}}, "clean": {"repeat's_area_A2": 81.4, "excess_volume_A3_per_A2": 0.3, "disturbed_atoms_per_nm2": 46.7, "thickness_of_their_layer_A": 6.3, "change_in_pairs_within_3.05_A_per_nm2": {"Cu–Cu": -11.1}, "shortest_distances_A": {"Cu–Cu": {"here": 2.29, "in_the_bulk": 2.53}}, "roomiest_hole's_distance_to_its_atoms_A": {"here": 1.98, "in_the_bulk": 1.79}}}, "structure": {"repeat_in_the_plane_A": [[7.5851, 0.0, 0.0], [2.5284, 10.727, 0.0]], "lower_crystal": {"fills_the_heights_below_A": -0.211, "vectors_A": [[-2.5284, 0.0, 0.0], [0.0, -10.727, 0.0], [1.2642, -4.1716, 0.4214]], "atoms_A": [["Cu", 3.793, 10.727, 0.0]]}, "atoms_between_A": [["Cu", 1.267, -0.005, -0.01], ["Cu", 3.793, 0.0, 0.0], ["Cu", 6.318, 0.005, 0.01], ["Cu", 7.564, 6.555, 0.424], ["Cu", 5.041, 6.56, 0.434], ["Cu", 2.52, 6.561, 0.435], ["Cu", 3.824, 2.377, 0.835], ["Cu", 1.299, 2.375, 0.834], ["Cu", 6.348, 2.379, 0.846], ["Cu", 7.556, 8.944, 1.273], ["Cu", 2.505, 8.932, 1.277], ["Cu", 5.028, 8.935, 1.288], ["Cu", 1.273, 4.756, 1.66], ["Cu", 6.331, 4.754, 1.677], ["Cu", 3.814, 4.758, 1.679], ["Cu", 7.61, 0.574, 2.093], ["Cu", 2.548, 0.578, 2.105], ["Cu", 5.062, 0.595, 2.108], ["Cu", 8.811, 7.145, 2.521], ["Cu", 6.302, 7.151, 2.537], ["Cu", 3.77, 7.13, 2.564], ["Cu", 7.658, 2.965, 2.932], ["Cu", 2.599, 2.961, 2.957], ["Cu", 5.082, 2.966, 2.966], ["Cu", 8.796, 9.522, 3.401], ["Cu", 3.744, 9.509, 3.407], ["Cu", 6.301, 9.535, 3.412], ["Cu", 2.496, 5.308, 3.743], ["Cu", 7.583, 5.35, 3.777], ["Cu", 5.086, 5.334, 3.796], ["Cu", 6.397, 1.155, 4.164], ["Cu", 1.345, 1.176, 4.188], ["Cu", 3.834, 1.182, 4.259], ["Cu", 2.383, 7.742, 4.625], ["Cu", 5.08, 7.756, 4.643], ["Cu", 7.528, 7.679, 4.702], ["Cu", 6.42, 3.566, 4.961], ["Cu", 1.394, 3.516, 5.095], ["Cu", 3.866, 3.578, 5.251], ["Cu", 4.987, 10.141, 5.502], ["Cu", 2.466, 10.158, 5.525], ["Cu", 7.525, 10.062, 5.526], ["Cu", 3.719, 6.026, 5.659], ["Cu", 8.74, 5.772, 5.888], ["Cu", 6.28, 5.929, 6.074], ["Cu", 5.293, 1.743, 6.19], ["Cu", 7.877, 1.763, 6.277], ["Cu", 2.768, 1.654, 6.519], ["Cu", 3.689, 8.323, 6.56], ["Cu", 7.921, 7.66, 7.292], ["Cu", 6.646, 3.619, 7.299], ["O", 7.663, 9.617, 7.429], ["Cu", 4.497, 4.84, 7.473], ["Cu", 2.161, 3.851, 7.602], ["Cu", 5.742, 9.107, 7.647], ["Cu", 2.526, 6.425, 7.682], ["Cu", 3.731, 10.594, 7.72], ["Cu", 6.628, 1.208, 8.166], ["Cu", 4.445, 2.6, 8.224], ["Cu", 7.885, 5.438, 8.322], ["Cu", 5.761, 6.744, 8.474], ["Cu", 9.231, 9.502, 8.732], ["Cu", 3.745, 8.194, 8.876], ["Cu", 4.476, 0.232, 8.891], ["Cu", 2.372, 1.646, 9.032], ["Cu", 7.945, 3.017, 9.254], ["Cu", 5.824, 4.386, 9.482], ["Cu", 3.726, 5.765, 9.634], ["Cu", 9.13, 7.202, 9.715], ["Cu", 7.019, 8.511, 9.804], ["Cu", 4.974, 9.979, 9.943], ["Cu", 0.345, 0.585, 10.092], ["Cu", 5.783, 2.008, 10.281], ["Cu", 3.645, 3.413, 10.372], ["Cu", 1.576, 4.79, 10.436], ["Cu", 7.06, 6.169, 10.655], ["Cu", 4.982, 7.552, 10.859], ["Cu", 2.822, 8.973, 10.973], ["Cu", 8.305, 10.33, 11.005], ["Cu", 3.675, 1.018, 11.165], ["Cu", 1.576, 2.391, 11.348], ["Cu", 7.082, 3.779, 11.526], ["Cu", 4.961, 5.167, 11.692], ["Cu", 2.832, 6.573, 11.797], ["Cu", 8.296, 7.971, 11.931], ["Cu", 6.212, 9.362, 12.057], ["Cu", 1.585, 0.009, 12.208], ["Cu", 7.06, 1.388, 12.341], ["Cu", 4.942, 2.794, 12.486], ["Cu", 2.821, 4.186, 12.608], ["Cu", 8.319, 5.573, 12.756], ["Cu", 6.218, 6.959, 12.938], ["Cu", 4.103, 8.357, 13.061], ["Cu", 9.571, 9.75, 13.186], ["Cu", 4.943, 0.408, 13.296], ["Cu", 2.844, 1.795, 13.451], ["Cu", 8.324, 3.181, 13.616], ["Cu", 6.219, 4.572, 13.767], ["Cu", 4.096, 5.969, 13.905], ["Cu", 1.985, 7.365, 14.032], ["Cu", 7.466, 8.755, 14.176], ["Cu", 5.371, 10.14, 14.314], ["Cu", 0.737, 0.798, 14.45], ["Cu", 6.21, 2.188, 14.587], ["Cu", 4.097, 3.586, 14.725], ["Cu", 1.99, 4.975, 14.872], ["Cu", 7.475, 6.362, 15.026], ["Cu", 5.364, 7.755, 15.168], ["Cu", 3.257, 9.145, 15.301], ["Cu", 8.734, 10.536, 15.427], ["Cu", 4.103, 1.199, 15.566], ["Cu", 1.999, 2.586, 15.712], ["Cu", 7.476, 3.976, 15.866], ["Cu", 5.367, 5.368, 16.007], ["Cu", 3.253, 6.763, 16.145], ["Cu", 8.732, 8.153, 16.283], ["Cu", 6.63, 9.54, 16.421]], "upper_crystal": {"fills_the_heights_above_A": 16.491, "vectors_A": [[7.5851, 0.0, 0.0], [2.5284, 10.727, 0.0], [-2.107, 1.3905, 0.1405]], "atoms_A": [["Cu", 4.101, -1.187, 16.421]]}}, "run_times": ["relaxations of the guest in the boundary's holes, on the learned potential PET-MAD (230 atoms): 1,070 s on 32 vCPUs (AMD EPYC).", "r²SCAN relaxation of the boundary with its guest, in our DFT code (230 atoms): 27 s on one H200.", "r²SCAN single points of the grains' perfect crystals, in our DFT code, 2 runs (1 atoms): 10 to 14 s each on one H200.", "r²SCAN relaxation of the clean boundary, in our DFT code (228 atoms): 11 s on one H200.", "relaxations of the guest in the perfect crystal's holes, on the learned potential PET-MAD (145 atoms): 118 s on 16 vCPUs (AMD EPYC).", "r²SCAN relaxation of the guest in the perfect crystal, in our DFT code, 3 runs (144 to 145 atoms): 145 to 305 s each on 16 vCPUs (AMD EPYC).", "r²SCAN single point of the perfect supercell, in our DFT code (144 atoms): 45 s on 16 vCPUs (AMD EPYC).", "r²SCAN single point of the guest in the perfect crystal, in our DFT code (145 atoms): 108 s on one H200.", "r²SCAN single point of the perfect supercell, in our DFT code (144 atoms): 127 s on one H200.", "PBEsol relaxation of the bulk, in our DFT code (1 atoms): 6 s on 16 vCPUs (AMD EPYC).", "PBEsol single point of the guest in the perfect crystal, in our DFT code (145 atoms): 56 s on one H200.", "PBEsol single point of the perfect supercell, in our DFT code (144 atoms): 35 s on one H200.", "RPBE relaxation of the bulk, in our DFT code (1 atoms): 6 s on 16 vCPUs (AMD EPYC).", "RPBE single point of the guest in the perfect crystal, in our DFT code (145 atoms): 69 s on one H200.", "RPBE single point of the perfect supercell, in our DFT code (144 atoms): 41 s on one H200.", "r²SCAN single point of the bicrystal with its guests, in our DFT code (230 atoms): 81 s on one H200.", "PBEsol single point of the bicrystal with its guests, in our DFT code (230 atoms): 69 s on one H200.", "PBEsol single points of the grains' perfect crystals, in our DFT code (1 atoms): 10 s on one H200.", "RPBE single point of the bicrystal with its guests, in our DFT code (230 atoms): 46 s on one H200.", "RPBE single points of the grains' perfect crystals, in our DFT code (1 atoms): 10 s on one H200.", "r²SCAN single point of the bicrystal, in our DFT code (228 atoms): 74 s on one H200.", "PBEsol single point of the bicrystal, in our DFT code (228 atoms): 44 s on one H200.", "RPBE single point of the bicrystal, in our DFT code (228 atoms): 41 s on one H200.", "r²SCAN transmission in our DFT code (332 atoms): 219 s on one H100.", "PBEsol transmission in our DFT code (332 atoms): 201 s on one H100.", "LAK transmission in our DFT code, 2 runs (331 to 332 atoms): 230 to 243 s each on one H200.", "r²SCAN transmission in our DFT code (331 atoms): 204 s on one H200.", "PBEsol transmission in our DFT code (331 atoms): 165 s on one H200.", "r²SCAN relaxation of the boundary with its guests taken out again, in our DFT code (228 atoms): 17 s on one H200."]}